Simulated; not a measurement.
{"formula": "Ce2Ni7", "space_group": "P6_3/mmc", "property": "Bader charges", "method": {"name": "r²SCAN, with Bader's analysis of the density", "program": "our DFT code", "known_error": "In our tests on over 100 crystals, our DFT code's and VASP's mean charges of an element differed by 0.01 e in the median, and by about 0.3 e at most, in perchlorates, where our DFT code's match a calculation with all the electrons."}, "notes": ["Sites are numbered by element in the order of the structure's list, and are given only where an element's atoms differ by 0.05 e or more.", "A Bader charge is not an oxidation state: in a salt it's usually smaller, and in an alloy it also counts how the atoms share the space.", "Our own script averages the atoms' charges, and gives any maximum of the density on a bond between two like atoms of a non-metal or metalloid to those atoms.", "Electrons between the atoms, as in an electride, count as an atom's unless the density has a maximum there.", "The remaining notes are on the crystal's structure and ground state.", "r²SCAN leaves the 4f electron of trivalent Ce at the Fermi level, which can make an insulator a metal. A partly filled 4f shell has several states in r²SCAN, and a calculation can end in one that is up to 0.1 eV per atom above the lowest."], "caution": "The crystal's structure or ground state is in some doubt; see the notes after the results.", "structure": {"cell": {"a": 4.885, "c": 24.245}, "sites": [["Ce", "4f", "1/3", "2/3", 0.0301], ["Ce", "4f", "1/3", "2/3", 0.1747], ["Ni", "2a", 0, 0, 0], ["Ni", "4e", 0, 0, 0.168], ["Ni", "4f", "1/3", "2/3", 0.6678], ["Ni", "6h", 0.8336, 0.6672, 0.25], ["Ni", "12k", 0.1666, 0.3332, 0.5858]], "relaxed_in": "r²SCAN", "starting_structure": "a calculated one from the Materials Project"}, "values": {"mean_charges_e": {"Ce": 1.28, "Ni": -0.36}, "charges_of_unlike_sites_e": {"Ce1": 1.13, "Ce2": 1.42, "Ni1": -0.51, "Ni2": -0.28, "Ni3": -0.28, "Ni4": -0.32, "Ni5": -0.42}, "mean_basin_volumes_Å3": {"Ce": 18.1, "Ni": 12.7}}, "ground_state": {"method": "r²SCAN", "program": "our DFT code", "energy_above_hull_meV_per_atom": 0, "magnetic_order": "ferrimagnetic", "kind_of_order_is_decided_in_this_method": false}, "notes_on_the_results": {"notes": ["The remaining notes are on the crystal's structure and ground state.", "The magnetic order is undecided, since the lowest states are too close to rank with confidence. DFT often gives a metal weak moments that the real one lacks, so this one's may not be real."]}, "run_times": {"this_property": ["Our DFT code, r²SCAN single point with Bader charges (36 atoms, 200 k-points, spin-polarised): 7.3 min on 16 vCPUs (Intel Xeon)."]}}